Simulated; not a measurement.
{"formula": "SnSe2", "space_group": "P-3m1", "property": "phonon-limited carrier mobility", "of": {"carriers": "electrons"}, "method": {"name": "Iterated Boltzmann equation with all phonons and electron–phonon matrix elements in PBEsol at the structure given, dipoles and quadrupoles included, on bands that our own script fitted to HSE06's, without spin–orbit coupling", "program": "ABINIT 10.8.3, and our DFT code for HSE06's bands", "known_error": "It leaves out defects, dopants and two-phonon scattering, and in our tests on ten mobilities it gave 0.7 to 3.2 times the measured value, and typically 1.7 times. None of those ten was across layers, where GaSe's electrons got 5 to 6.5 times their measured mobility."}, "notes": ["The conductivity mass is the harmonic mean over three axes.", "Values without an axis are means over directions.", "The phonon that bends the layers is hard to interpolate, and our own script may have corrected it, which moved that phonon by 15 to 27% in two tests.", "The acoustic phonons' share is that of the resistivity's mean over directions, on the coarser mesh of wavevectors."], "caution": "The crystal's structure or ground state is in some doubt; see the notes after the results.", "structure": {"cell": {"a": 3.825, "c": 6.233}, "sites": [["Sn", "1a", 0, 0, 0], ["Se", "2d", "1/3", "2/3", 0.2529]], "relaxed_in": "r²SCAN+rVV10", "starting_structure": "a measured one from the Crystallography Open Database"}, "values": {"drift_mobility_300K_cm2_per_V_s": 92, "drift_mobility_by_axis_300K_cm2_per_V_s": {"a": 100, "c": 75}, "weighted_mobility_300K_cm2_per_V_s": 130, "diffusion_coefficient_300K_cm2_per_s": 2.4, "momentum_relaxation_time_300K_fs": 18, "acoustic_branches_share_of_resistance_to_nearest_5_percent": 10, "conductivity_mass_300K_in_electron_masses": 0.35, "conductivity_mass_by_axis_300K_in_electron_masses": {"a": 0.3, "c": 0.5}, "density_of_states_mass_of_all_valleys_300K_in_electron_masses": 1.3, "effective_density_of_states_300K_1e19_per_cm3": 3.6, "modelled_seebeck_coefficient_at_1e18_per_cm3_300K_microvolt_per_K": -470, "modelled_highest_power_factor_300K_microwatt_per_cm_K2": 14, "electronic_permittivity": 9.7, "static_permittivity": 17.7, "highest_phonon_energy_meV": 31}, "measured": ["The measured electron mobility is 31.6 cm²/(V s), in the basal plane, at 300 K, by the Hall effect, on a single crystal (Pham et al., ACS Applied Energy Materials, 2020).", "Defects scatter too, so a real sample's value tends to lie below a perfect crystal's."], "ground_state": {"method": "r²SCAN+rVV10", "program": "our DFT code", "energy_above_hull_meV_per_atom": 0, "magnetic_order": "none"}, "notes_on_the_results": {"notes": ["The electrons lie in six valleys near k = (0, 0.45, 0.35) in the cell's reciprocal vectors. The band's next minimum is 0.48 eV further from the gap, in one valley at Γ. The valleys' places and number are PBEsol's.", "The permittivities are PBEsol's, with its gap widened by 0.78 eV, as much as HSE06 widens it between PBEsol's edges. 1/ε∞ − 1/ε₀, together with the polar phonons' energy, sets how strongly those of long wavelength scatter. At shorter wavelengths the scattering keeps more of PBEsol's own screening.", "The Seebeck coefficient and the power factor are from a model with these carriers alone, in which the conductivity is a power of the energy, fitted to the Boltzmann equation's solution. The power factor is the highest within the doping that the model covers, at about 4 × 10¹⁹ per cm³. The model leaves out scattering by dopants, screening by their carriers, and phonon drag. In our tests on 19 samples of seven crystals, within the doping that it covers, it gave 0.3 to 1.4 times the measured Seebeck coefficients, and typically 0.8 times. It gave 1.2 to 6 times four measured power factors. With a third as many wavevectors the power factor is 13% higher.", "With PBEsol's own bands (conductivity mass 0.31 mₑ) and electronic permittivity (11.8), the mobility would be about 1.4 times as high. With a third as many wavevectors for the carriers, the mobility is 5% higher. That is for the mean. The coarser mesh gives 110 in the basal plane and 63 along c.", "The remaining notes are on the crystal's structure and ground state.", "At its size, the gap in r²SCAN+rVV10 is typically 20 to 40% too narrow, by our tests, and can be under half the real one."]}, "run_times": {"this_property": ["ABINIT, PBEsol search for band valleys with its ground state (3 atoms): 66 s on 32 vCPUs (AMD EPYC).", "ABINIT, PBEsol DFPT electron–phonon coupling with its ground state and iterative Boltzmann mobilities (3 atoms, 48-point q-mesh, k-meshes up to 56×56×20 near the band edge): 14 min on 60 vCPUs (AMD EPYC)."]}}